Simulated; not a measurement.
{"property": "migration barrier of a dopant or an impurity", "host": "GaAs", "host_structure": "zinc-blende", "guest": "Sb", "defect": "interstitial Sb", "charge": 1, "unpaired_electrons": 0, "choice_of_charge": "A rough first look in r²SCAN tried the charges +3, +1, 0 and −1. This one was taken as the lowest of those over part of the gap. It needn't be the stable one at a given Fermi level.", "definition": "The highest point of the lowest path that was found on which the guest can travel without end in at least one direction, counted from the defect's lowest form (a form is a relaxed local minimum), at a fixed charge and spin. As for diffusion in equilibrium, the path needn't pass through that form, though a guest that starts there has to get out of it first. The guest may take a host atom's site while that atom stays beside it (within 3.3 Å for the lowest form, unless the path has a lower one, and about 4.7 Å on the way, or 0.3 Å more in the larger cell). It leaves out the energy to form the defect, and any trapping at others.", "method": "Plane-wave PAW DFT in our DFT code, on the host's r²SCAN lattice, with the supercell fixed and all atoms free. Forms were relaxed from many starts and joined by climbing-image elastic bands, in r²SCAN at 420 eV, in 64 sites with 2×2×2 k-points. The search then went on from its low forms and hops in 216 sites with one mean-value k-point. In all it took 160 relaxations and 115 bands in r²SCAN. r²SCAN's barrier is from single points on the deciding structures, at 520 eV with 2×2×2 k-points. HSE06's adds to each of those the change from r²SCAN to HSE06 in the 64-site cell, where both relaxed the forms and the bands. HSE06 had no search of its own. The barrier has no spin polarisation. Single points at 420 eV, with the searches' k-points, then tested the lowest form and the highest saddle against r²SCAN's triplet and, if that lay under 2.5 eV above, against a start with opposite spins. Warnings about magnetism can come from those. A charged cell has a uniform background, and no correction, which would nearly cancel in a barrier. There is no zero-point, thermal, spin–orbit or added dispersion term.", "known_errors": "Against measured barriers of interstitials, r²SCAN missed 13 in covalent semiconductors, mostly silicon, by 0.11 eV on average (at worst 0.75 too low); 5 of H, Li and He in TiO₂, SnO₂ and In₂O₃ by 0.42 eV on average (at worst 1.15 too low); and 10 loosely measured ones, most in nitrides, by 0.43 eV on average (at worst 1.15 too low). HSE06 did about as well. None was of a halogen or in HfO₂, ZrO₂ or Al₂O₃, and a measured barrier can include trapping or be along a harder direction. The search can miss a lower form or path. A second one, with other random starts and twice the effort, moved 3 of 97 barriers by over 0.1 eV. VASP, on the same structures, came within 0.02 eV of 18 r²SCAN barriers of closed-shell defects in hosts with a gap, on average, and 0.11 at worst.", "migration_barrier_eV": {"r2SCAN": 0.89, "HSE06": 0.92}, "r2SCAN_barrier_is_for_travel": "in all three dimensions", "directions": {"about": "These are r²SCAN's as relaxed, and those by extent count from form A. Directions and planes are in the conventional cell, and stand for their equivalents, which together may span more dimensions than one path does. All but the lowest had a lighter search, and so are upper bounds.", "r2SCAN_barriers_by_extent_of_travel_eV": {"in all three dimensions": 0.91}}, "path": {"about": "Structures and energies here are r²SCAN's as relaxed, before the final single points, and energies count from form A. A letter stands for all of a form's copies by symmetry, and a hop may be taken either way. Up to five of the lowest forms are listed, with those on the path. Other atoms than those named may lie well off their sites.", "forms": {"A": {"r2SCAN_energy_eV": 0.0, "is": "Sb on a site of As, with a displaced As atom 2.6 Å from it. Nearest to the guest are 3 Ga at 2.59 to 2.66 Å and 1 As at 2.62 Å."}, "B": {"r2SCAN_energy_eV": 0.44, "is": "Sb between the sites. Nearest to the guest are 1 Ga at 2.46 Å and 2 As at 2.59 Å."}, "C": {"r2SCAN_energy_eV": 0.46, "is": "Sb on a site of As, with a displaced As atom 2.6 Å from it. Nearest to the guest are 4 Ga at 2.59 to 2.81 Å and 1 As at 2.63 Å."}, "D": {"r2SCAN_energy_eV": 0.73, "is": "Sb between the sites, with a displaced Ga atom 3.0 Å from it. Nearest to the guest are 3 As at 2.58 to 2.69 Å and 4 Ga at 2.95 to 3.14 Å."}, "E": {"r2SCAN_energy_eV": 0.86, "is": "Sb between the sites. Nearest to the guest are 1 As at 2.51 Å, 1 Ga at 2.55 Å, 2 Ga at 2.87 Å and 2 As at 3.04 to 3.13 Å."}}, "hops": [{"hop": 1, "between": ["A", "B"], "largest_moves": "Sb by 2.2 Å, As by 2.1 Å and Ga by 1.1 Å", "r2SCAN_energies_along_it_eV": [0.0, 0.18, 0.47, 0.58, 0.79, 0.91, 0.82, 0.71, 0.53, 0.46], "is_the_highest": true}, {"hop": 2, "between": ["A", "A"], "largest_moves": "As by 1.9 Å", "r2SCAN_energies_along_it_eV": [0.0, 0.11, 0.36, 0.59, 0.75, 0.72, 0.68, 0.47, 0.16, 0.0]}, {"hop": 3, "between": ["A", "A"], "largest_moves": "Ga by 1.5 Å", "r2SCAN_energies_along_it_eV": [0.0, 0.24, 0.91, 0.46, 0.12, 0.0]}], "a_sequence_of_hops_that_repeats": [1, 1, 2, 3], "at_the_highest_saddle": "Nearest to the guest are 1 As at 2.49 Å and 2 Ga at 2.50 to 2.67 Å."}, "r2SCAN_as_relaxed_by_sites_in_the_supercell_eV": {"64": 0.86, "216": 0.91, "64, for the larger cell's form and saddle": 0.84}, "structures": {"about": "The cells are the host's r²SCAN ones. The atoms are those within 4.5 Å of the guest, in Å from it, as r²SCAN relaxed them. The saddle needn't lie beside the lowest form.", "space_group": "F-43m (216)", "conventional_cell_ang": [[5.667, 0.0, 0.0], [0.0, 5.667, 0.0], [0.0, 0.0, 5.667]], "supercell_ang": [[0.0, 0.0, 17.001], [17.001, 0.0, 0.0], [0.0, 17.001, 0.0]], "lowest_form": ["Sb 0.00 0.00 0.00", "Ga -1.60 1.41 -1.47", "Ga 1.54 1.43 1.56", "As -0.99 -0.45 2.39", "Ga 1.45 -1.76 -1.36", "Ga -1.35 -2.55 1.51", "As -0.02 2.72 -2.79", "As 2.79 -0.19 -2.72", "As -2.89 2.77 0.07", "As 2.90 2.77 0.07", "As -2.89 -0.16 -2.80", "As -0.01 2.75 2.96", "As 2.82 -0.16 2.91", "As -0.04 -3.06 -2.79", "As 2.87 -3.08 0.10", "As -2.96 -3.22 -0.06", "As -3.13 0.26 3.12"], "highest_saddle": ["Sb 0.00 0.00 0.00", "As -2.22 -0.75 -0.84", "Ga 0.34 1.76 1.75", "Ga 0.39 -1.85 -1.89", "As 1.63 -0.08 2.82", "As 1.60 2.83 -0.13", "As 1.62 -3.07 -0.16", "As 1.61 -0.11 -3.10", "Ga 2.95 -1.52 1.26", "Ga 2.95 1.30 -1.56", "Ga -2.93 -1.59 1.35", "Ga -2.95 1.41 -1.64", "As -1.31 -2.91 2.66", "As -1.33 2.71 -2.96", "As -1.42 2.90 2.85", "As 4.36 -0.11 -0.15", "Ga 0.09 -1.50 4.12", "Ga 0.08 4.16 -1.55"]}, "warnings_in_any_run_including_those_set_aside": {"cutoff_below_recommended": "The cutoff of 420 eV is below the recommended 500 eV.", "neb_end_point": "The last end point is at least 0.045 eV higher than another geometry on the same side of the energy maximum, so the barrier from this end point is underestimated.", "barrier_in_doubt": "The path is highest at an end point, so it has no barrier, to the accuracy of force_tolerance.", "lost_moment": "An atom or the cell lost its initial magnetic moment."}, "run_times": ["a first look at one charge, with several r²SCAN relaxations side by side, in our DFT code (65 atoms): 711 s on 16 vCPUs (AMD EPYC).", "a stretch of the search, which is many r²SCAN relaxations and elastic bands, in our DFT code, 9 runs (65 atoms): 2,359 to 7,026 s each on 16 vCPUs (AMD EPYC).", "r²SCAN single point, in our DFT code, 2 runs (65 atoms): 50 to 74 s each on 16 vCPUs (AMD EPYC).", "a stretch of the search, which is many r²SCAN relaxations and elastic bands, in our DFT code, 3 runs (217 atoms): 6,050 to 7,470 s each on 32 vCPUs (AMD EPYC).", "r²SCAN single point, at the higher cutoff and on the finer mesh, in our DFT code, 6 runs (217 atoms): 469 to 612 s each on 16 vCPUs (AMD EPYC).", "relaxations in r²SCAN and then in HSE06, in our DFT code (65 atoms): 439 s on 16 vCPUs (AMD EPYC).", "elastic bands in r²SCAN and then in HSE06, with their ends' relaxations, in our DFT code, 5 runs (65 atoms): 1,684 to 2,933 s each on 16 vCPUs (AMD EPYC).", "elastic bands in r²SCAN and then in HSE06, with their ends' relaxations, in our DFT code, 2 runs (65 atoms): 1,441 to 1,579 s each on 32 vCPUs (AMD EPYC).", "HSE06 single point, in our DFT code (65 atoms): 268 s on 16 vCPUs (AMD EPYC).", "r²SCAN single points that test a closed shell against spin-polarised states, in our DFT code (217 atoms): 781 s on 32 vCPUs (AMD EPYC).", "r²SCAN and HSE06 single points that test a closed shell against spin-polarised states, in our DFT code, 2 runs (65 atoms): 1,631 to 1,672 s each on 16 vCPUs (AMD EPYC)."]}